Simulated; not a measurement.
{"material": "amorphous SiO₂/largely crystalline HfO₂ with an oxide layer of 75% B and 25% Pm", "family": "dipole layers between amorphous silica and largely crystalline hafnia", "design": {"dopant": "B", "codopant": "Pm", "share": 25}, "added_cations_1e14_per_cm2": {"B": 5.44, "Pm": 1.81}, "method": "Learned potentials made this structure. NEP89 quenched the two films, and PET-MAD relaxed them, and then, with every mass set to 25 u, melted the middle of the stack at 5000 K, held it at 3200 K for 4.5 ps, cooled it to 1400 K in 9 ps and then to 100 K, and relaxed it. r²SCAN in our DFT code at 500 eV (PAW, Γ point, dipole correction) then relaxed it for up to 12 steps, towards 0.12 eV/Å. Atoms tagged 0 stayed where the potentials put them, and those tagged 2 moved as one body. The undoped stacks' and crystalline oxides' values were calculated beforehand in our DFT code, with the same PAW files. A threshold shift is the vacuum step of a blank, which is the same stack with a layer of HfO₂, less this stack's. The learned potential is poor for open 4f shells, so it melted La in place of Pm, and only the DFT relaxation tells the two apart. There Pm is trivalent, with its 4f electrons held in the core, so their levels are left out of the gap.", "check_against_measurements": {"summary": "This method missed its check against measured shifts twice. At first, against the stack with no layer, only three of La, Al, Y, Mg and Sc had the right sign, where four were asked. The blank was brought in after that, and Ti, Ta, Sr and three lanthanides were tried, the last with Y standing in for them in the melt. Differences between layers were then 0.32 V off (root mean square), where 0.25 was allowed and predicting no change gives 0.44. Against the blank, ten of the 11 shifts were too negative, and two of the three measured as positive weren't reproduced. The most negative shift was about twice the largest reported for it, and for the four new elements with negative measured shifts, differences were no better than predicting none. So the check supports a large change's direction, and not its size. Most measured doses are unknown, and two values are inferred from abstracts. The other elements, and the gap, thickness and energy, are unchecked.", "properties": {"threshold shift": {"bar": "missed, with differences between layers 0.32 V off, where 0.25 was allowed and predicting no change gives 0.44, and two of three measured positive shifts not reproduced", "least_change_taken_as_resolved": "0.75 V"}}}, "limits": "There is no silicon channel, gate metal or fixed charge, and the layer was put at the interface by hand. The potentials have no explicit long-range electrostatics. PET-MAD's energies favour large dipoles more than r²SCAN's do, so it probably exaggerates differences between layers. The slab's free faces can set its gap. The melt's height is fixed by an assumed volume for each oxide, which the added thickness mostly repeats.", "caution": "Some of these results are doubtful; see the notes after them.", "zero_of_the_shifts": "The blank only adds HfO₂ to HfO₂, which should shift nothing, yet its vacuum step lies 0.26 ± 0.05 V from that of the stack with no layer, for an unknown cause. So the zero of these shifts is unsure by about that much, and those from the blank were mostly more negative than the measured ones.", "cells": 128, "threshold_shift_V": {"mean": -0.311, "standard_error": 0.077}, "added_thickness_angstrom": {"mean": 2.228, "standard_error": 0.026}, "slab_gap_r2SCAN_plus_HSE06_opening_eV": {"mean": 5.045, "standard_error": 0.05}, "energy_per_cation_from_crystalline_oxide_eV": {"mean": -0.064, "standard_error": 0.032}, "single_cells_shifts_V": [1.31, 0.31, -1.5, -1.47, -1.26, -0.33, -0.3, -0.06, -0.92, -0.52, -0.66, -0.76, -0.57, -3.29, 0.09, -0.17, -2.48, 0.21, 0.35, 0.11, 0.3, 0.06, -2.72, -0.84, -0.17, 0.11, -0.8, -0.44, -0.57, -0.17, 1.06, -0.67, -0.75, 0.82, -0.44, -0.24, -0.83, 0.92, -0.19, 0.81, -0.11, -0.68, -0.46, -1.56, -1.55, 0.75, -0.21, 0.55, 0.38, -0.93, -1.21, 0.18, 0.51, 1.18, 0.11, -0.06, 0.51, -0.93, -1.01, -1.12, -0.44, -0.83, 1.15, 0.19, -0.39, -0.36, 0.38, -0.82, -1.86, -0.62, -0.39, 0.73, 0.17, 0.04, 0.24, -0.95, 0.71, -0.7, 0.26, -0.49, -1.48, -1.48, 0.22, -1.61, 0.14, -0.74, -0.84, -0.29, -0.67, 0.44, -0.27, 1.48, -0.48, -0.51, 0.72, -0.07, -0.89, 0.7, -0.23, 0.49, -1.26, -0.32, -0.47, -0.01, 1.96, -1.23, -1.57, -0.71, 0.41, -0.21, -0.98, -0.72, -0.64, -0.87, 0.65, 0.49, -2.16, -1.63, -0.51, -1.29, 1.4, 0.47, 1.15, -0.15, 0.92, -0.23, -0.12, -0.59], "report": "Means over 128 cells, each ± its standard error. Learned potentials melted, quenched and relaxed them, and r²SCAN relaxed their middles further.\nThreshold shift from the blank: −0.31 ± 0.08 V. Single cells scatter by 0.87 V, with quartiles of −0.82, −0.31 and +0.25 V.\nThat is a dipole of −0.11 ± 0.03 D for each added cation, counted positive where the hafnia's side is positive.\nFrom the stack with no layer, the shift would be −0.05 ± 0.08 V. The check against measurements didn't settle which zero is better.\nFormal ionic charges on the same atoms, with no electronic screening, would give −0.18 ± 0.26 V from the blank.\nIn 4 of the cells, HSE06 at fixed atoms moves the shift by +0.02 ± 0.02 V. That isn't included.\nNo measured shift was compared for B.\nNo measured shift was compared for Pm.\nB: effective coordination number 3.0, with B–O bonds of 1.37 Å. Of its oxygens, 28% also bind Si and 59% Hf. Its depths have a standard deviation of 1.8 Å.\nPm: effective coordination number 5.0, with Pm–O bonds of 2.35 Å. Of its oxygens, 33% also bind Si and 59% Hf. Its depths have a standard deviation of 1.5 Å.\nAgainst the stack with no layer, Si–O–Si bridges change by −0.5 ± 0.2 a cell, and oxygens on just one Si by +1.0 ± 0.4. Against the blank, whose HfO₂ itself opens about two bridges, they change by +1.6 ± 0.2 and −3.1 ± 0.4.\nThickness added to the stack with no layer: +2.23 ± 0.03 Å. The melt was held 2.26 Å taller, by an assumed 31.2 Å³ for each added cation with its oxygen, so this thickness mostly repeats an input.\nGap of the whole slab: 5.04 ± 0.05 eV, against 5.09 in the blank. It is r²SCAN's mean of 3.97 eV, plus the 1.07 eV that HSE06 adds in 4 of the cells.\nIn r²SCAN the highest filled state lies 94% on O, with 26% in the two unmelted outer layers. In r²SCAN the lowest empty state lies 50% on Hf, 43% on O, with 70% in the two unmelted outer layers. A state's shares are as our DFT code divides it among the atoms, and another division would give other shares.\nEnergy to take in a cation from B₂O₃ (space group 152, relaxed in r²SCAN in VASP) and Pm₂O₃ (space group 206, relaxed in r²SCAN in VASP): −0.06 ± 0.03 eV. It includes what the fast quench leaves in the glass.\nThe learned potential is poor for open 4f shells, so it melted La in place of Pm, and only the DFT relaxation tells the two apart. There Pm is trivalent, with its 4f electrons held in the core, so their levels are left out of the gap.\nr²SCAN's root mean square force on the melted atoms was 0.28 eV/Å before it relaxed them. The largest force left in a cell has a median of 0.10 eV/Å, and is at most 2.71.", "notes_on_the_results": {"known_limit": "Where our DFT code holds a lanthanide's 4f shell in the core, it uses pslibrary's PAW files with an added f projector. That projector was set by agreement with VASP, so a repeat in VASP isn't wholly independent. "}, "run_times": ["melt and quench of 2 cells with the learned potential PET-MAD, 64 runs (164 atoms): 3,337 to 7,454 s each on 4 vCPUs (AMD EPYC).", "r²SCAN relaxation in our DFT code, 128 runs (164 atoms): 127 to 736 s each on 16 vCPUs (AMD EPYC, Intel Xeon).", "HSE06 single point in our DFT code, 4 runs (164 atoms): 388 to 731 s each on 16 vCPUs (AMD EPYC, Intel Xeon)."]}